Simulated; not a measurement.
{"formula": "La3LuSe6", "space_group": "Pnnm", "property": "the gap and the moments in a hybrid functional", "method": {"name": "a hybrid functional, starting from the crystal as relaxed in r²SCAN+rVV10", "program": "dft", "settings": {"hybrid": "B3LYP"}, "run_in": "B3LYP", "as_run": ["The DFT code calculated the crystal as relaxed in r²SCAN+rVV10, with no atom moved, in B3LYP, which has 20% exact exchange at every range, with parameters fitted to molecules."], "in_general": "Bands and any moments are made self-consistent in the hybrid from the ground state's magnetic order, with atoms held and without spin–orbit coupling. The less a crystal screens, the more exact exchange it needs. In our tests against 125 nonmagnetic solids' measured gaps, HSE06 was mostly nearer where PBE0 gave under 5 eV, which averaged 0.5 too wide. PBE0 was nearer above. Beyond 6.5 eV both fell short. The DFT code gives the levels and the moments, and our own scripts find the band edges among them."}, "notes": ["The DFT code calculated the crystal as relaxed in r²SCAN+rVV10, with no atom moved, in B3LYP, which has 20% exact exchange at every range, with parameters fitted to molecules."], "structure": {"cell": {"a": 14.684, "b": 17.66, "c": 4.166}, "sites": [["La", "4g", 0.2483, 0.1003, 0], ["La", "4g", 0.3191, 0.8492, 0], ["La", "4g", 0.4512, 0.2817, 0], ["Lu", "2a", 0, 0, 0], ["Lu", "2c", 0, 0.5, 0], ["Se", "4g", 0.1039, 0.2458, 0], ["Se", "4g", 0.1248, 0.89, 0], ["Se", "4g", 0.1865, 0.71, 0], ["Se", "4g", 0.187, 0.4772, 0], ["Se", "4g", 0.4091, 0.5774, 0], ["Se", "4g", 0.4767, 0.1046, 0]], "relaxed_in": "r²SCAN+rVV10", "starting_structure": "a measured one from the Crystallography Open Database"}, "values": {"band_gap_by_B3LYP_in_eV": 1.54}, "notes_on_the_results": {"notes": ["Band gap (B3LYP): 1.54 eV, direct, at Γ. r²SCAN+rVV10's own gap is 0.68 eV, and direct."]}, "run_times": {"this_calculation": ["B3LYP single point (40 atoms, 6 k-points): 28 s on 32 vCPUs (AMD EPYC).", "B3LYP single point with band energies (40 atoms, 6 k-points, bands at 3 k-points): 69 s on 32 vCPUs (AMD EPYC).", "Together these used 52 vCPU-minutes."]}}